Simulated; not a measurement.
{"formula": "Fr3Fe2Br8", "space_group": "Cm", "property": "Bader charges", "method": {"name": "r²SCAN+U+rVV10 (U = 2.5 eV on Fe), with Bader's analysis of the density", "program": "our DFT code", "known_error": "In our tests on over 100 crystals, our DFT code's and VASP's mean charges of an element differed by 0.01 e in the median, and by about 0.3 e at most, in perchlorates, where our DFT code's match a calculation with all the electrons."}, "notes": ["Sites are numbered by element in the order of the structure's list, and are given only where an element's atoms differ by 0.05 e or more.", "A Bader charge is not an oxidation state: in a salt it's usually smaller, and in an alloy it also counts how the atoms share the space.", "Our own script averages the atoms' charges, and gives any maximum of the density on a bond between two like atoms of a non-metal or metalloid to those atoms.", "The values leave out spin–orbit coupling.", "The remaining notes are on the crystal's structure and ground state.", "Nearly all the compounds of Fr from which the hull is built are copies of like elements' compounds, so a missing competing phase is likelier than usual.", "In our tests on five chlorides and bromides, the gap in r²SCAN with a U was up to 1.5 eV too narrow.", "r²SCAN+U+rVV10 can choose the wrong magnetic order, or give one to a crystal that really has none.", "With a U, an order of the d orbitals can distort a crystal far more than it really does."], "caution": "The crystal's structure or ground state is in some doubt; see the notes after the results.", "values": {"mean_charges_e": {"Fr": 0.87, "Fe": 1.31, "Br": -0.65}, "charges_of_unlike_sites_e": {"Fe1": 1.43, "Fe2": 1.19, "Br1": -0.58, "Br2": -0.57, "Br3": -0.73, "Br4": -0.73, "Br5": -0.72, "Br6": -0.59}, "mean_basin_volumes_Å3": {"Fr": 44.0, "Fe": 13.4, "Br": 42.2}}, "structure": {"cell": {"a": 13.268, "b": 7.6, "c": 10.796, "beta": 113.15}, "sites": [["Fr", "2a", 0, 0, 0], ["Fr", "2a", 0.1832, 0, 0.5991], ["Fr", "2a", 0.4104, 0, 0.2486], ["Fe", "2a", 0.6187, 0, 0.844], ["Fe", "2a", 0.7951, 0, 0.3945], ["Br", "2a", 0.4686, 0, 0.9088], ["Br", "2a", 0.5627, 0, 0.6096], ["Br", "2a", 0.8986, 0, 0.6389], ["Br", "2a", 0.9298, 0, 0.2909], ["Br", "4b", 0.1758, 0.2463, 0.3025], ["Br", "4b", 0.2267, 0.2476, 0.9303]], "relaxed_in": "r²SCAN+U+rVV10 (U = 2.5 eV on Fe)", "starting_structure": "a guess, made by putting other elements into another crystal's structure, with its cell estimated from like compounds, by learned potentials and a fit to DFT's volumes"}, "ground_state": {"method": "r²SCAN+U+rVV10", "program": "our DFT code", "energy_above_hull_meV_per_atom": 41, "magnetic_order": "ferromagnetic", "kind_of_order_is_decided_in_this_method": false}, "notes_on_the_results": {"notes": ["The remaining notes are on the crystal's structure and ground state.", "The crystal's relaxation began in space group R-3m with 13 atoms in the primitive cell, and didn't keep that symmetry.", "The magnetic order is undecided, since the lowest states are too close to rank with confidence."]}, "run_times": {"this_property": ["Our DFT code, r²SCAN+U+rVV10 single point with Bader charges (13 atoms, 90 k-points, spin-polarised): 3.2 min on 16 vCPUs (Intel Xeon)."]}}